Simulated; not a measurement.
{"formula": "Li5GaO4", "space_group": "Pbca", "property": "band gap", "method": {"name": "HSE06, without phonons or spin–orbit coupling, but for the values that name the coupling", "program": "dft", "known_error": "In our tests on crystals other than halides to which it gave 4 to 6 eV, HSE06 missed 14 measured band gaps by 0.4 eV on average, nearly always too narrow, and 28 edges of absorption by as much, either way."}, "values": {"band_gap_eV": 5.69, "gap_type": "direct", "valence_top_at": "Γ", "conduction_bottom_at": "Γ", "least_direct_gap_eV": 5.69, "band_gap_with_spin_orbit_eV": 5.68}, "structure": {"cell": {"a": 9.046, "b": 9.135, "c": 9.115}, "sites": [["Li", "8c", 0.1032, 0.1568, 0.1184], ["Li", "8c", 0.1044, 0.6465, 0.8729], ["Li", "8c", 0.127, 0.1211, 0.8543], ["Li", "8c", 0.164, 0.1202, 0.3927], ["Li", "8c", 0.1401, 0.6063, 0.6113], ["Ga", "8c", 0.1175, 0.6175, 0.1453], ["O", "8c", -0.0005, 0.7439, 0.0325], ["O", "8c", 0.0131, 0.0049, 0.2497], ["O", "8c", 0.2385, 0.7453, 0.2491], ["O", "8c", 0.2446, 0.5338, 0.0083]], "relaxed_in": "r²SCAN", "starting_structure": "a measured one from the Crystallography Open Database"}, "ground_state": {"method": "r²SCAN", "program": "dft", "energy_above_hull_meV_per_atom": 0, "band_gap_eV": 4.62, "magnetic_order": "none"}, "notes_on_the_results": {"notes": ["The gap with spin–orbit coupling is HSE06's, less the 0.01 eV that the coupling takes from the gap in r²SCAN on this structure."]}, "run_times": {"this_property": ["HSE06 single point with band energies (80 atoms, 8 k-points, bands at 5 k-points): 43 s on 32 vCPUs (AMD EPYC).", "r²SCAN+SOC single point with band energies (80 atoms, 3×3×3 k-mesh, with a search for the band edges over many further k-points): 54 s on 16 vCPUs (AMD EPYC).", "Together these used 37 vCPU-minutes.", "Of these, the runs added for a study of the band edges with spin–orbit coupling (methods run: r²SCAN+SOC) used 14 vCPU-minutes.", "A calculation may also rest on runs that weren't added for it."]}}